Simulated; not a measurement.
{"formula": "SrZn2InSn", "space_group": "I4mm", "property": "Bader charges", "method": {"name": "r²SCAN, with Bader's analysis of the density", "program": "our DFT code", "known_error": "In our tests on over 100 crystals, our DFT code's and VASP's mean charges of an element differed by 0.01 e in the median, and by about 0.3 e at most, in perchlorates, where our DFT code's match a calculation with all the electrons."}, "notes": ["A Bader charge is not an oxidation state: in a salt it's usually smaller, and in an alloy it also counts how the atoms share the space.", "Our own script averages the atoms' charges, and gives any maximum of the density on a bond between two like atoms of a non-metal or metalloid to those atoms.", "Electrons between the atoms, as in an electride, count as an atom's unless the density has a maximum there.", "The values leave out spin–orbit coupling."], "structure": {"cell": {"a": 4.541, "c": 11.777}, "sites": [["Sr", "2a", 0, 0, 0], ["Zn", "4b", 0, 0.5, 0.2482], ["In", "2a", 0, 0, 0.6223], ["Sn", "2a", 0, 0, 0.3794]], "relaxed_in": "r²SCAN", "starting_structure": "a calculated one from the Open Quantum Materials Database"}, "values": {"mean_charges_e": {"Sr": 1.39, "Zn": -0.09, "In": -0.43, "Sn": -0.77}, "mean_basin_volumes_Å3": {"Sr": 20.8, "Zn": 20.0, "In": 28.3, "Sn": 32.4}}, "ground_state": {"method": "r²SCAN", "program": "our DFT code", "energy_above_hull_meV_per_atom": 41, "magnetic_order": "none"}, "run_times": {"this_property": ["Our DFT code, r²SCAN single point with Bader charges (5 atoms, 864 k-points): 28 s on 4 vCPUs (AMD EPYC)."]}}